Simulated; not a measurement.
{"formula": "Na3Tm2InSe6", "space_group": "C2/m", "property": "self-trapping of a carrier as a small polaron", "of": {"carrier": "hole"}, "method": {"name": "r²SCAN+rVV10 supercell at one k-point, searched from several distortions in PBEsol, with the carrier's self-interaction avoided by taking its energy from an orbital of the distorted, neutral cell and its forces from a run with a twentieth of it, and corrected for the cell's size", "program": "VASP 6.6.1, with our DFT code for the permittivities, and pydefect 0.10.1 for the correction", "known_error": "In 34 cases in oxides and halides, of which only three were free holes, it agreed with measurement on whether a carrier traps itself."}, "notes": ["Only a few of the crystal's bonds and sites were distorted, so a trap elsewhere isn't ruled out.", "The remaining notes are on the crystal's structure and ground state.", "Tm is calculated as trivalent, with its 4f electrons held in the core, so their moment and levels are left out. Its PAW file is pslibrary's, regenerated with an added f projector that was set by agreement with VASP.", "Tm's empty 4f level may really lie below the conduction band, and narrow the gap.", "The gap in r²SCAN+rVV10 is typically 20 to 30% too narrow, by our tests."], "values": {"trapping_energy_eV": 0.0}, "structure": {"cell": {"a": 6.973, "b": 12.076, "c": 7.272, "beta": 108.61}, "sites": [["Na", "2a", 0, 0, 0], ["Na", "4g", 0, 0.3342, 0], ["Tm", "4h", 0, 0.1667, 0.5], ["In", "2d", 0, 0.5, 0.5], ["Se", "4i", 0.247, 0, 0.7281], ["Se", "8j", 0.2409, 0.3353, 0.7289]], "relaxed_in": "r²SCAN+rVV10", "starting_structure": "a calculated one from the Alexandria database"}, "ground_state": {"method": "r²SCAN+rVV10", "program": "our DFT code", "energy_above_hull_meV_per_atom": 19, "magnetic_order_without_4f_moments": "none"}, "notes_on_the_results": {"notes": ["The supercell has 48 atoms, and its images lie 10.8 Å apart. In that cell, at one mean-value k-point, away from Γ, VASP relaxed four starting distortions with PBEsol, and then with r²SCAN+rVV10 the two lowest that stayed localised and the likeliest that didn't. In r²SCAN+rVV10, at that k-point, the undistorted cell's highest filled orbital is 88% on Se and 10% on Tm, counting only what lies within spheres about the atoms.", "No self-trapped hole was found. Held on a single Se (one with 1 In, 3 Na and 2 Tm neighbours), it costs 0.06 eV more than a free hole at the valence-band top, and is on the verge of spreading out. So the trapping energy is given as 0, though that cost is within this method's error. A large polaron, wider than the cell, isn't ruled out.", "A starting distortion around a single atom was calculated for Se, and for no other element. The 4f shell of Tm is frozen, so the hole can't go into it here. If it does in the real crystal, it is trapped more deeply."]}, "run_times": {"this_property": ["Our DFT code, r²SCAN single point, 2 runs (12 atoms): 21 s (32 k-points) and 47 s (135 k-points) on 4 vCPUs (Intel Xeon).", "Our DFT code, r²SCAN single point with band energies (12 atoms, 32 k-points, bands at 84 k-points): 12 s on 16 vCPUs (AMD EPYC).", "Our DFT code, r²SCAN single point with band energies, 2 runs (12 atoms, 32 k-points): 13 s (bands at 11 k-points) and 19 s (bands at 30 k-points) on 4 vCPUs (Intel Xeon).", "Our DFT code, r²SCAN DFPT Γ-point phonons, permittivity and Born charges with their ground state (12 atoms, 60 k-points, 320-point k-mesh for the field's response in a reduced basis): 15 min on 16 vCPUs (Intel Xeon).", "pydefect, finite-size charge corrections, 7 runs: 2 to 3 s each on 4 vCPUs (AMD EPYC), summing to 18 s."]}}